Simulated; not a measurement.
{"formula": "Cu2CdSnTe2S2", "space_group": "Fmm2", "property": "Seebeck coefficient against doping and temperature", "of": {"carriers": "electrons"}, "method": {"name": "Boltzmann equation at a constant relaxation time, on HSE06's bands with spin–orbit coupling, as our own script fitted them to its levels and r²SCAN's", "program": "The DFT code and BoltzTraP2 26.3.1", "known_error": "In our tests on five undoped semimetals at 300 K, it had the wrong sign in two, and missed the measured coefficients by 8 to 79 μV/K, while it gave another, Fe₂VAl, a false gap of about 1 eV. In later tests with the DFT code on ScAs and WSi₂, whose bands overlap by over 1 eV, it had the right signs, and missed their small coefficients by up to 7 μV/K. In our tests on 16 doped crystals with gaps under 1 eV in r²SCAN, it missed 66 measured coefficients by 20 μV/K in the median, and nine in ten by under 70."}, "notes": ["BoltzTraP2 interpolated the bands from 266 k-points that symmetry leaves distinct, and misses further points near the edges by about 1 meV.", "The undoped values hang on the gap, and the coefficient above all on the assumption that electrons and holes have the same relaxation time. At 300 and 600 K they hold only for a perfect crystal, since a real one's defects can outnumber so few carriers. At 300 K the coefficient can be tens of μV/K off, since the sums count no state over 18 kT from the Fermi level.", "Each mass is that of one parabolic band with as many electrons and the same conductivity or Seebeck coefficient. Those are of the electrons alone, and count the undoped crystal's own among them.", "The values without an axis are for grains of all orientations side by side.", "While one sign of carrier conducts, the coefficient depends on how the relaxation time changes with energy, and not on its length. The second set of values has scattering in proportion to the density of states, which in doped crystals missed measurements by more, nearly always falling short, and sometimes had the wrong sign.", "Doping only moves the Fermi level in the static crystal's bands, which is crude at 10²¹ per cm³. Phonon drag and polarons are left out, and whether the crystal can be so doped or so heated isn't calculated.", "The remaining notes are on the crystal's structure and ground state.", "r²SCAN+rVV10 puts Cu's and Ag's filled d levels too high, so such a compound's gap is typically 0.6 to 1.1 eV too narrow, and can close."], "caution": "Some of these results are doubtful; see the notes after them.", "structure": {"cell": {"a": 8.31, "b": 8.333, "c": 11.581}, "sites": [["Cu", "8b", 0.25, 0.25, 0], ["Cd", "4a", 0, 0, 0.2059], ["Sn", "4a", 0, 0, 0.7189], ["Te", "8c", 0, 0.247, 0.3694], ["S", "8d", 0.2372, 0, 0.5879]], "relaxed_in": "r²SCAN+rVV10", "starting_structure": "a calculated one from the Open Quantum Materials Database"}, "values": {"net_doping_per_cm3": [1e+18, 1e+19, 1e+20, 1e+21], "seebeck_coefficient_microvolt_per_K": {"300 K": [-266, -130, -48, null], "600 K": [-396, -223, -93, null], "900 K": [-262, -281, -132, null]}, "seebeck_coefficient_with_scattering_by_density_of_states_microvolt_per_K": {"300 K": [-183, -33, -17, null], "600 K": [-286, -114, -35, null], "900 K": [-288, -176, -55, null]}, "seebeck_coefficient_by_axis_microvolt_per_K": {"a": {"300 K": [-274, -133, -50, null], "600 K": [-398, -228, -97, null], "900 K": [-128, -281, -139, null]}, "b": {"300 K": [-271, -134, -47, null], "600 K": [-403, -226, -91, null], "900 K": [-386, -287, -131, null]}, "c": {"300 K": [-254, -122, -46, null], "600 K": [-387, -215, -90, null], "900 K": [-321, -276, -127, null]}}, "conductivity_over_relaxation_time_1e18_per_ohm_m_s": {"300 K": [0.18, 1.5, 10, null], "600 K": [0.14, 1.3, 9.8, null], "900 K": [0.25, 1.1, 9.1, null]}, "conductivity_over_relaxation_time_by_axis_1e18_per_ohm_m_s": {"a": {"300 K": [0.17, 1.5, 11, null], "600 K": [0.14, 1.3, 10, null], "900 K": [0.3, 1.2, 9.7, null]}, "b": {"300 K": [0.16, 1.4, 10, null], "600 K": [0.13, 1.2, 9.5, null], "900 K": [0.22, 1.1, 8.8, null]}, "c": {"300 K": [0.21, 1.6, 10, null], "600 K": [0.15, 1.3, 9.6, null], "900 K": [0.24, 1.2, 8.9, null]}}, "undoped_seebeck_coefficient_microvolt_per_K": {"300 K": -438, "600 K": -239, "900 K": -159}, "undoped_seebeck_coefficient_with_scattering_by_density_of_states_microvolt_per_K": {"300 K": -830, "600 K": -428, "900 K": -296}, "undoped_seebeck_coefficient_by_axis_microvolt_per_K": {"a": {"300 K": -25, "600 K": 3, "900 K": 32}, "b": {"300 K": -812, "600 K": -502, "900 K": -374}, "c": {"300 K": -668, "600 K": -360, "900 K": -262}}, "undoped_conductivity_over_relaxation_time_1e18_per_ohm_m_s": {"300 K": 3.4e-05, "600 K": 0.018, "900 K": 0.2}, "undoped_conductivity_over_relaxation_time_by_axis_1e18_per_ohm_m_s": {"a": {"300 K": 4.2e-05, "600 K": 0.023, "900 K": 0.27}, "b": {"300 K": 2.5e-05, "600 K": 0.013, "900 K": 0.15}, "c": {"300 K": 3.5e-05, "600 K": 0.017, "900 K": 0.18}}, "undoped_carriers_of_each_sign_per_cm3": {"300 K": 140000000000000.0, "600 K": 9.2e+16, "900 K": 1.3e+18}, "fermi_level_above_the_conduction_band_bottom_eV": {"300 K": [-0.01, 0.08, 0.26, null], "600 K": [-0.09, 0.04, 0.24, null], "900 K": [-0.17, -0.03, 0.22, null]}, "conductivity_mass_in_electron_masses": {"300 K": [0.16, 0.19, 0.27, null], "600 K": [0.2, 0.22, 0.29, null], "900 K": [0.24, 0.25, 0.31, null]}, "seebeck_mass_in_electron_masses": {"300 K": [0.17, 0.23, 0.35, null], "600 K": [0.24, 0.27, 0.36, null], "900 K": [0.3, 0.31, 0.37, null]}, "highest_power_factor_over_relaxation_time_1e10_W_per_m_K2_s": {"300 K": 2.8, "600 K": 8.7, "900 K": 16}, "doping_at_that_power_factor_per_cm3": {"300 K": 3e+19, "600 K": 6e+19, "900 K": 1e+20}, "seebeck_coefficient_at_that_power_factor_microvolt_per_K": {"300 K": -91, "600 K": -120, "900 K": -128}, "with_a_coefficient_of_at_least_100_microvolt_per_K": {"highest_power_factor_over_relaxation_time_1e10_W_per_m_K2_s": {"300 K": 2.8}, "doping_at_that_power_factor_per_cm3": {"300 K": 2e+19}, "seebeck_coefficient_at_that_power_factor_microvolt_per_K": {"300 K": -100}}, "gap_of_these_bands_eV": 0.53}, "ground_state": {"method": "r²SCAN+rVV10", "program": "dft", "energy_above_hull_meV_per_atom": 58, "magnetic_order": "none"}, "notes_on_the_results": {"notes": ["The bands are r²SCAN's, corrected by a fit to HSE06's own levels at 56 k-points. Near the edges the fit misses a point that is left out of it by about 8 meV, on average.", "The bands have a gap of 0.53 eV, against a gap of 0.05 eV in r²SCAN with spin–orbit coupling. HSE06 was made self-consistent on a thin k-mesh, which can widen a narrow gap by about 0.05 eV.", "Within 0.3 eV of their bottom, the conduction bands have minima at Γ (one valley) and at the zone-boundary point k = (1, 0, 0) (one valley, 0.08 eV higher). Here k is in the reciprocal axes of the conventional cell. Near the valence band's top the fit misses one of HSE06's own levels by 26 meV. Valleys with a barrier of under 15 meV between them count as one.", "If the real crystal has a gap, even HSE06 may leave it too narrow or closed, since the structure was relaxed without one, which can move the bonds that set it.", "The undoped crystal's own electrons and holes change the coefficient by 10 μV/K or more up to 10¹⁸ per cm³ at 900 K, and the second set's often at heavier doping and lower temperature too. Those values hang on the gap, and on giving electrons and holes the same relaxation time.", "A null Seebeck coefficient at one doping is where the Fermi level would lie over 0.5 eV beyond the gap, which wasn't calculated.", "The highest power factor is sought among the dopings of 10¹⁷ to 10²¹ per cm³ that give the coefficient the carriers' own sign, and leave the Fermi level within 0.5 eV of the gap. At 300 K its coefficient is under 100 μV/K in size, so the carriers' own conduction of heat would leave a poor thermoelectric."]}, "run_times": {"this_property": ["r²SCAN single point, 2 runs (8 atoms): 5 s (4×4×4 k-mesh) and 51 s (432 k-points) on 4 vCPUs.", "r²SCAN single point with band energies, 3 runs (8 atoms, 245 k-points): from 12 s (bands at 11 k-points) to 50 s (bands at 183 k-points) on 4 vCPUs, summing to 88 s.", "r²SCAN+SOC single point with band energies, 5 runs (8 atoms, 245 k-points): from 21 s (bands at 7 k-points) to 48 s (bands at 120 k-points) on 16 vCPUs (AMD EPYC), summing to 2.8 min.", "Gaussian-process model of a hybrid's correction to the bands, 4 runs: 1 to 2 s each on 4 vCPUs (AMD EPYC), summing to 7 s.", "HSE06+SOC single point with band energies, 3 runs (8 atoms, 16 k-points, light settings): from 2.0 min (bands at 15 k-points) to 2.7 min (bands at 19 k-points) on 16 vCPUs (AMD EPYC), summing to 6.8 min.", "BoltzTraP2, band interpolation and Boltzmann transport (8 atoms, 8 bands, 266 irreducible k-points): 12 s on 4 vCPUs (AMD EPYC).", "BoltzTraP2, band interpolation and search for valleys (8 atoms, 8 bands, 266 irreducible k-points): 9 s on 4 vCPUs (AMD EPYC).", "Together these used 2.7 vCPU-hours."]}}